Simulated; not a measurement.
{"formula": "Fe3Co", "space_group": "C2/m", "property": "Bader charges", "method": {"name": "r²SCAN, with Bader's analysis of the density", "program": "our DFT code", "known_error": "In our tests on over 100 crystals, our DFT code's and VASP's mean charges of an element differed by 0.01 e in the median, and by about 0.3 e at most, in perchlorates, where our DFT code's match a calculation with all the electrons."}, "notes": ["A Bader charge is not an oxidation state: in a salt it's usually smaller, and in an alloy it also counts how the atoms share the space.", "Our own script averages the atoms' charges, and gives any maximum of the density on a bond between two like atoms of a non-metal or metalloid to those atoms.", "Electrons between the atoms, as in an electride, count as an atom's unless the density has a maximum there.", "The remaining notes are on the crystal's structure and ground state.", "r²SCAN puts the magnetic metals Cr, Fe and Co too low in energy beside many of their compounds, so one that has been made can seem unstable, most of all where that element is among its competing phases.", "r²SCAN can give a metal moments that are too large, or that the real one lacks, and can choose the wrong order."], "caution": "The crystal's structure or ground state is in some doubt; see the notes after the results.", "structure": {"cell": {"a": 8.516, "b": 4.018, "c": 5.696, "beta": 109.65}, "sites": [["Fe", "2a", 0, 0, 0], ["Fe", "2c", 0, 0, 0.5], ["Fe", "4i", 0.2501, 0, 0.3704], ["Fe", "4i", 0.4978, 0, 0.753], ["Co", "4i", 0.2496, 0, 0.875]], "relaxed_in": "r²SCAN", "starting_structure": "a calculated one from the Alexandria database"}, "values": {"mean_charges_e": {"Fe": 0.06, "Co": -0.19}, "mean_basin_volumes_Å3": {"Fe": 11.4, "Co": 11.8}}, "ground_state": {"method": "r²SCAN", "program": "our DFT code", "energy_above_hull_meV_per_atom": 29, "magnetic_order": "ferromagnetic"}, "notes_on_the_results": {"notes": ["The remaining notes are on the crystal's structure and ground state.", "Another structure of this formula, one from the Materials Project in space group P4/mmm, lies 23 meV per atom below the crystal."]}, "run_times": {"this_property": ["Our DFT code, r²SCAN single point with Bader charges (8 atoms, 972 k-points, spin-polarised): 56 s on 16 vCPUs (AMD EPYC)."]}}